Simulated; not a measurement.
{"formula": "Rb3Cd2MnCl9", "space_group": "P-3m1", "property": "magnetic ground state among collinear orders", "method": {"name": "r²SCAN+U+rVV10 (U = 1.7 eV on Mn)", "program": "dft", "known_error": "On oxides and halides with a U in our tests, it told rightly whether a magnet has a net moment or is an antiferromagnet in 158 of 184, missed measured ordered moments by 0.3 μB on average, and gave an order to 10 of 11 that really have none. Its competing phases and elements may have used any of our builds. Put on one zero, their energies agreed within 0.13 meV per atom in nine of ten, but about one magnetic run in fifty ended in another state."}, "notes": ["The moments are spins alone, and a site's is that within a sphere whose radius is about 0.4 of its atom's shortest bond.", "In our tests on five chlorides and bromides, the gap in r²SCAN with a U was up to 1.5 eV too narrow.", "The nearest spins form triangles, whose three spins can't all be opposed. So a non-collinear order, which this search leaves out, may be lower."], "caution": "Some of these results are doubtful; see the notes after them.", "values": {"magnetic_order": "antiferromagnetic", "kind_of_order_is_decided_in_this_method": true, "net_moment_μB_per_formula_unit": 0.0, "site_moments_μB": {"Mn": [4.46, -4.46]}, "list_of_orders": [{"order": "the ground state's order (spins opposed in 2/3 of the Mn–Mn pairs at 7.25 Å and all at 8.88 Å)", "energy_meV_per_magnetic_atom": -4.7}, {"order": "spins opposed in 2/3 of the Mn–Mn pairs at 7.25 Å and none at 8.88 Å", "energy_meV_per_magnetic_atom": -4.5}, {"order": "spins opposed in none of the Mn–Mn pairs at 7.25 Å and all at 8.88 Å", "energy_meV_per_magnetic_atom": -0.3}, {"order": "parallel spins", "energy_meV_per_magnetic_atom": 0}]}, "structure": {"cell": {"a": 7.249, "c": 8.881}, "sites": [["Rb", "1a", 0, 0, 0], ["Rb", "2d", "1/3", "2/3", 0.3326], ["Cd", "2d", "1/3", "2/3", 0.8285], ["Mn", "1b", 0, 0, 0.5], ["Cl", "3e", 0.5, 0, 0], ["Cl", "6i", 0.1635, 0.8365, 0.6625]], "relaxed_in": "r²SCAN+U+rVV10 (U = 1.7 eV on Mn)", "starting_structure": "a calculated one from the Alexandria database"}, "ground_state": {"method": "r²SCAN+U+rVV10", "program": "dft", "energy_above_hull_meV_per_atom": 16}, "notes_on_the_results": {"notes": ["By their coarse meshes of k-points, the list's energies can be several meV off.", "Spins are opposed in 2/3 of the Mn–Mn pairs at 7.25 Å and in all at 8.88 Å. The spins form alternating (011) layers, 5.1 Å apart. With its spins parallel, the net moment is 5.00 μB per formula unit, which counts the spin outside the spheres too.", "This is the lowest state found from four collinear starts. The list's distances and energies, per Mn, are from rougher runs with fewer k-points, on the structure relaxed from parallel spins. With the full k-points, and relaxed only where that promised a gain, this state lies 4.7 meV per Mn below parallel spins. Relaxing this order promised next to no gain, so its structure is the one to which the parallel start relaxed."]}}